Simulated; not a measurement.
{"formula": "Mg4P6ON12", "space_group": "I-43m", "property": "large polarons", "method": {"name": "r²SCAN, by Fröhlich's model and Feynman's solution of it, from the band masses, the Born charges and the vibrations at Γ", "program": "dft", "known_error": "In our tests on six simple semiconductors and halides, the electrons' coupling lay within 20% of the value that follows from measurements in five (listed by Devreese, arXiv:cond-mat/0004497) and was half of it in CuCl (whose measured phonon we took from memory), and holes, edges of d or f bands and compounds of Pb, Bi or Po weren't tested."}, "notes": ["Masses are in electron masses, at the polar phonons' energy from each band edge, and α is the Fröhlich coupling. The model leaves out short-range forces, which can trap a carrier whatever its α.", "The remaining notes are on the crystal's structure and ground state.", "The gap in r²SCAN is typically 20 to 30% too narrow, by our tests."], "values": {"electron_frohlich_coupling": 1.36, "electron_polaron_binding_meV": 138, "electron_polaron_mass_m_e": 0.88, "hole_frohlich_coupling": 3.54, "hole_polaron_binding_meV": null, "hole_polaron_mass_m_e": null, "mean_longitudinal_polar_phonon_meV": 100}, "structure": {"cell": {"a": 8.091}, "sites": [["Mg", "8c", 0.1487, 0.1487, 0.1487], ["P", "12d", 0.25, 0.5, 0], ["O", "2a", 0, 0, 0], ["N", "24g", 0.139, 0.139, 0.4056]], "relaxed_in": "r²SCAN", "starting_structure": "a guess, made by putting other elements into another crystal's structure, and relaxing or resizing it with learned potentials"}, "ground_state": {"method": "r²SCAN", "program": "dft", "energy_above_hull_meV_per_atom": 0, "magnetic_order": "none"}, "notes_on_the_results": {"notes": ["ε∞ is 3.64 and ε₀ is 7.49, and 1/ε∞ − 1/ε₀, as a mean over directions, is 0.141. The longitudinal polar modes that screen most lie between 54 and 146 meV.", "Electrons, at Γ: the conductivity mass is 0.68, and α uses ⟨√m⟩² = 0.64. Summed over the polar modes, α is 1.36, and with a mean phonon of 100 meV the length √(ħ/2mω) is 7.8 Å. The polaron is bound by 138 meV, and its mass is 0.88.", "Holes, at N: the conductivity mass is 5.3, and α uses ⟨√m⟩² = 4.3. Summed over the polar modes, α is 3.54, and with a mean phonon of 100 meV the length √(ħ/2mω) is 3.0 Å. The polaron is bound by 371 meV, and its mass is 14. With the band's anisotropy, the coupling adds to the polaron's mass, to first order, as α = 4.48 would in a round band. By direction and band, the masses run from about 1.9 to 13 or more, so one mass stands for them only roughly. The polaron's binding and mass count as no value, and α is rough, since the length is too short for a model that treats the crystal as a continuum. Another valley at H, 0.05 eV further from the gap, is left out. By another interpolation of the bands, summed over the whole zone with any other valleys, the conductivity mass is about 4.3 instead.", "Each band within 0.12 eV of an edge is calculated out to 0.4 Å⁻¹ from it, and interpolated smoothly between the calculated directions. The conductivity mass is from the carriers' mean squared speed in those bands, by Boltzmann's weights. Their kT is set to two fifths of the phonons' energy, so that a parabolic band's current would be carried at that energy.", "For the coupling and the range of masses, a band is taken as a parabola in each direction, which understates α and the polaron's mass where it flattens further out. Where it doesn't reach the phonons' energy, the parabola is fitted where it comes nearest to that, and is rough. In the coupling, a split-off band counts by its Boltzmann factor at 300 K, or is left out if it's over 0.04 eV away and flat in some direction. A polaron's mass is the conductivity mass times the factor that Feynman's whole solution gives for the ellipsoid that best fits its band."]}, "run_times": {"this_property": ["r²SCAN DFPT Γ-point phonons, permittivity and Born charges with their ground state (23 atoms, 32 k-points, further k-points of its own for the field's response): 23 s on 16 vCPUs (AMD EPYC).", "r²SCAN single point with band energies, 2 runs (23 atoms, 32 k-points, bands at 49 k-points): 9 to 12 s each on 16 vCPUs (AMD EPYC).", "r²SCAN single point with band energies, 2 runs (23 atoms, 32 k-points, bands at 2 k-points): 8 to 13 s each on 4 vCPUs (AMD EPYC).", "Together these used 13 vCPU-minutes."]}}